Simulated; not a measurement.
{"formula": "Sc3IrGa3Ge2", "space_group": "P-62m", "property": "electric field gradients and quadrupole couplings", "method": {"name": "r²SCAN", "program": "dft", "known_error": "These runs use's own PAW data, which differ from the ground state's."}, "notes": ["The gradients are for atoms at rest. Vzz is the tensor's principal value of largest size. A coupling is the size of eQVzz/h, for the isotope's tabulated quadrupole moment Q (Stone, IAEA, INDC(NDS)-0833, 2021).", "Spin–orbit coupling is left out, which can move the gradients at and beside Ir. In our tests it moved some heavy elements' by next to nothing, and Bi's in Bi₂Se₃ by over half."], "caution": "Some of these results are doubtful; see the notes after them.", "structure": {"cell": {"a": 6.672, "c": 4.049}, "sites": [["Sc", "3f", 0.4116, 0, 0], ["Ir", "1a", 0, 0, 0], ["Ga", "3g", 0.7598, 0, 0.5], ["Ge", "2d", "1/3", "2/3", 0.5]], "relaxed_in": "r²SCAN", "starting_structure": "a calculated one from the Alexandria database"}, "values": {"sites": {"Sc": {"Vzz_1e21_V_per_m2": 1.49, "asymmetry": 0.69, "isotope": "45Sc", "quadrupole_coupling_size_MHz": 7.92, "highest_NQR_line_MHz": 1.61}, "Ir": {"Vzz_1e21_V_per_m2": 4.13, "asymmetry": 0.0, "Vzz_axis": "along c", "isotope": "191Ir", "quadrupole_coupling_size_MHz": 81.4, "highest_NQR_line_MHz": 40.7}, "Ga": {"Vzz_1e21_V_per_m2": -9.36, "asymmetry": 0.42, "isotope": "69Ga", "quadrupole_coupling_size_MHz": 38.7, "highest_NQR_line_MHz": 19.9}, "Ge": {"Vzz_1e21_V_per_m2": -8.11, "asymmetry": 0.0, "isotope": "73Ge", "quadrupole_coupling_size_MHz": 38.5, "highest_NQR_line_MHz": 6.41}}}, "ground_state": {"method": "r²SCAN", "program": "dft", "energy_above_hull_meV_per_atom": 0, "magnetic_order": "none"}, "notes_on_the_results": {"notes": ["By Löwdin's projections in the DFT code, Ir's d orbitals hold 8.08 electrons, and dxy + dx²−y² − (dxz + dyz)/2 − dz² is +0.14, with z along the axis of Vzz. These counts move charge from anions to cations, so they compare only between sites with like neighbours, and to about 0.03 electron. A positive imbalance makes Vzz more positive, but uneven p orbitals, which aren't counted, often outweigh it.", "The gradient at Ir is less sure than the known error says.", "At Sc, Ga and Ge, a coarser mesh of k-points may change the gradient by up to a quarter, or by 0.04 × 10²¹ V/m² where it is small."]}, "run_times": {"this_property": ["r²SCAN single point with electric field gradients (9 atoms, 2,880 k-points): 57 s on 4 vCPUs (Intel Xeon).", "r²SCAN single point with electric field gradients on a coarser k-mesh as a check (9 atoms, 1,600 k-points): 48 s on 4 vCPUs (Intel Xeon).", "r²SCAN single point (9 atoms, 768 k-points): 36 s on 4 vCPUs (AMD EPYC).", "Together these used 9.4 vCPU-minutes."]}}